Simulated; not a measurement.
{"formula": "Cs2RbSb2Br9", "space_group": "P-3m1", "property": "orbital make-up of the electronic states", "method": {"name": "r²SCAN+rVV10, with Löwdin's projections of the states", "program": "our DFT code", "known_error": "In our tests on 61 crystals, our DFT code and VASP agreed within 0.05 eV on a centre and 1 point on a share nine times in ten, but another choice of orbitals often changes a share by 10 to 60% of itself, and typically moves a centre by 0.1 eV, or by 0.3 for an early metal's d and 0.7 for a metal's p."}, "notes": ["Our DFT code projects the states on free atoms' orbitals, made orthogonal by Löwdin's method, and our own script averages over energy, so counts and shares are approximate.", "A shell's centre is the mean energy of the middle 80% of its filled states, over all its element's atoms, and its marks are the means around their 10% and 90% points. Its count includes its share of the bonds, so a formally empty shell has one too.", "Energies are from the valence-band top, and states are counted down to −17 eV. A shell may have gaps between its marks, so its centre is a mean and needn't be a level. Weight in a distant band can pull a mark far out, and the centre too.", "The shares of the highest filled and the lowest empty state are means over any states that are degenerate with them. Those within 0.3 eV can differ, since a flatter band nearby can outweigh that state.", "The rest of the states lies in shells that aren't named, such as most elements' outer s, or in no orbital, as between the atoms. Most metals' empty p shells aren't projected on, so their neighbours' counts and shares take in part of that weight.", "The empty d shell of Cs isn't projected on, so the other atoms' shares take in part of that weight.", "These states are calculated without spin–orbit coupling, which would split Br 4p, Cs 5p, Rb 4p and Sb 5p.", "The remaining notes are on the crystal's structure and ground state.", "The gap of a halide in r²SCAN+rVV10 is typically 25 to 35% too narrow, by our tests.", "With spin–orbit coupling a gap in r²SCAN+rVV10 is usually too narrow, so it needn't be nearer the real one than the gap without."], "structure": {"cell": {"a": 7.789, "c": 9.672}, "sites": [["Cs", "2d", "1/3", "2/3", 0.3314], ["Rb", "1a", 0, 0, 0], ["Sb", "2d", "1/3", "2/3", 0.8089], ["Br", "3e", 0.5, 0, 0], ["Br", "6i", 0.1662, 0.8338, 0.6616]], "relaxed_in": "r²SCAN+rVV10", "starting_structure": "a calculated one, made by putting other elements into a structure from the Materials Project or the Crystallography Open Database and relaxing it with the learned potential PET-OMat"}, "values": {"filled_shells": {"Cs 5p": {"electrons_per_atom": 6.0, "centre_eV": -7.78, "lower_mark_eV": -7.8, "upper_mark_eV": -7.7}, "Rb 4p": {"electrons_per_atom": 6.0, "centre_eV": -10.74, "lower_mark_eV": -10.8, "upper_mark_eV": -10.7}, "Sb 5s": {"electrons_per_atom": 1.9, "centre_eV": -7.97, "lower_mark_eV": -12.5, "upper_mark_eV": -0.6}, "Sb 5p": {"electrons_per_atom": 2.2, "centre_eV": null, "lower_mark_eV": null, "upper_mark_eV": -2.8}, "Br 4p": {"electrons_per_atom": 5.5, "centre_eV": -2.41, "lower_mark_eV": -4.3, "upper_mark_eV": -1.4}}, "shares_within_0.3_eV_of_the_valence_band_top_percent": {"Br 4p": 72, "Sb 5s": 24, "Sb 5p": 2, "the rest": 1}, "shares_within_0.3_eV_of_the_conduction_band_bottom_percent": {"Sb 5p": 64, "Br 4p": 25, "Sb 5s": 1, "the rest": 10}, "shares_of_the_highest_filled_state_percent": {"Br 4p": 73, "Sb 5s": 26, "the rest": 1}, "shares_of_the_lowest_empty_state_percent": {"Sb 5p": 62, "Br 4p": 23, "Sb 5s": 2, "the rest": 12}}, "ground_state": {"method": "r²SCAN+rVV10", "program": "our DFT code", "energy_above_hull_meV_per_atom": 6, "magnetic_order": "none"}, "notes_on_the_results": {"notes": ["Part of Sb 5p lies far down, among the s bands, which pull its lower mark down to −13.9 eV, and can pull its centre too, which comes out at −5.10 eV, so neither is given as a value.", "The highest energy at which Cs 5p holds most of the states is −7.72 eV, and the next band begins 2.70 eV above that. The highest energy at which Rb 4p holds most of the states is −10.72 eV, and the next band begins 1.10 eV above that."]}, "run_times": {"this_property": ["Our DFT code, r²SCAN+rVV10 single point with density of states (14 atoms, 48 k-points, 486-point k-mesh for the density of states): 26 s on 16 vCPUs (Intel Xeon)."]}}